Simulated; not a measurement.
{"material": "HfO2 with Ba on 6.25% of the cation sites and Ta on 12.5% of the cation sites, stress-free", "wanted": "its permittivity, stiffness and piezoelectric constants", "series": ["Fluorite oxides with 2 Ba on cation sites and 4 Ta on cation sites, in a cell of 32 formula units, stress-free: the host changes", "HfO2 with 2 X on cation sites and 4 Ta on cation sites, in a cell of 32 formula units, stress-free: the element X changes", "HfO2 with n Ba on cation sites and 2n Ta on cation sites, in a cell of 32 formula units, stress-free: the number n changes"], "method": "Plane-wave PAW DFT in our DFT code, at 0 K, in a neutral periodic cell of 32 formula units, Hf26Ta4Ba2O64, with a smooth cutoff centred at 570 eV (510 in HSE06). Structures were searched with the learned potential PET-MAD, and relaxed on the forces of r²SCAN+rVV10. The cations are in one fixed quasi-random arrangement. The search for the tetragonal phase leans against forms in which Hf and Zr lose their eighth bond, so such a form can lie lower. The cell's edges are relaxed and its angles held, but for the monoclinic one. Values in r²SCAN, PBEsol, LDA and HSE06 are each relaxed again in that functional, on its own lattice. Gaps are between the last filled and the first empty level on four k-points that include Γ, after a search for lower electronic states. Optical permittivities and Born charges are by perturbation theory, on k-points that our DFT code refines. The ions' harmonic response, the stiffness and the Berry phases are by finite differences on the k-point (¼, ¼, ¼), and in HSE06 on those four points.", "definitions": "Permittivities are relative and at fixed strain, stiffnesses are at fixed field, and piezoelectric constants are the proper ones. All are those of one domain, with no part from moving walls, hopping defects or a change of phase. Axes 1, 2 and 3 are x, y and z, which lie along or near each cell's a, b and c. In the polar phase a is the long axis, and c points along the polarisation as counted from the fluorite structure. The tetragonal phase has a cell like the fluorite's, and its fourfold axis is that of its largest shift, which is usually a. d33f is along c, with the plane across it clamped. A mean is a third of the trace. The effective polar frequency is that at which one vibration with all the Born charges' strength would give the ions' part of the permittivity. The shifts are means along axis 3, for a field or a strain along it, and linearity is tested only there. Coordinations are Hoppe's effective ones.", "known_errors": ["Mean errors of r²SCAN+rVV10 against measurements at room temperature, with marks that were set beforehand: monoclinic and polar fluorites' static permittivity, 17% on 4 values (mark 25%); bulk yttria-stabilised zirconia's static permittivity, 21% on 4 values (mark 20%) and 44% on 1 change with doping, which misses; doped tetragonal and cubic films' static permittivity, 41% on 6 values (mark 25%), which misses; yttria-stabilised zirconia's optical permittivity, 9% on 1 value (mark 10%).", "For HfO2 and its alloys alone, the sizes were off by these amounts: static permittivity −31 to +145% (8 values).", "For ZrO2 and its alloys alone, the sizes were off by these amounts: static permittivity −11 to +27% (6 values); optical permittivity +9% (1 value).", "Laboratories differ by up to about half on these permittivities. Stiffnesses, piezoelectric constants, strained films and uncompensated vacancies weren't checked against measurements.", "Against denser k-meshes, in one or two doped cells, the semilocal permittivities, stiffnesses and e33 moved by 0.2% at most, and the shears' e by under 2%, but the one k-point splits tetragonal HfO2's two equal principal values by up to 6%.", "In 16 polar cells VASP, along our DFT code's patterns of shifts, differed on average by 2.9% in the ions' part of ε33, 3.7% in e33 and 0.6% in C33.", "In 3 doped hafnias, the standard deviation between two or three quasi-random arrangements was 0 to 2% in the monoclinic phase's mean static permittivity, 1 to 5% in the polar one's, 18 to 39% in the tetragonal one's and 7 to 43% in e33.", "In 5 doped zirconias, the standard deviation between two or three quasi-random arrangements was 0 to 1% in the monoclinic phase's mean static permittivity, 1 to 10% in the polar one's, 2 to 7% in the tetragonal one's and 3 to 32% in e33."], "doubts": ["Some of these results are doubtful; see the notes after them."], "phases": {"polar orthorhombic (Pca2₁)": {"mean_static_permittivity": {"r²SCAN+rVV10": 23.8, "r²SCAN": 25.2, "PBEsol": 25.3, "LDA": 23.4, "HSE06": 24.8}, "static_permittivity_11_22_33": {"r²SCAN+rVV10": [21.5, 26.0, 23.9], "r²SCAN": [22.3, 28.0, 25.4], "PBEsol": [22.8, 28.2, 24.8], "LDA": [21.4, 25.9, 22.9], "HSE06": [21.6, 27.5, 25.2]}, "mean_optical_permittivity": {"r²SCAN+rVV10": 4.86, "r²SCAN": 4.83, "PBEsol": 5.29, "LDA": 5.32, "HSE06": 4.51}, "e33_C_per_m2": {"r²SCAN+rVV10": -1.41, "r²SCAN": -1.57, "PBEsol": -1.43, "LDA": -1.41, "HSE06": -1.86}, "e31_C_per_m2": {"r²SCAN+rVV10": -2.15, "r²SCAN": -2.82, "PBEsol": -2.13, "LDA": -1.63, "HSE06": -3.21}, "e32_C_per_m2": {"r²SCAN+rVV10": -1.99, "r²SCAN": -2.17, "PBEsol": -1.95, "LDA": -1.79, "HSE06": -2.24}, "e15_C_per_m2": {"r²SCAN+rVV10": -0.35, "r²SCAN": -0.47, "PBEsol": -0.33, "LDA": -0.22, "HSE06": -0.54}, "e24_C_per_m2": {"r²SCAN+rVV10": 0.52, "r²SCAN": 0.45, "PBEsol": 0.55, "LDA": 0.61, "HSE06": 0.3}, "d33_pm_per_V": {"r²SCAN+rVV10": -1.6, "r²SCAN": -1.7, "PBEsol": -1.8, "LDA": -2.0, "HSE06": -3.1}, "d31_pm_per_V": {"r²SCAN+rVV10": -4.6, "r²SCAN": -8.2, "PBEsol": -4.7, "LDA": -2.4, "HSE06": -11.2}, "d32_pm_per_V": {"r²SCAN+rVV10": -3.4, "r²SCAN": -3.2, "PBEsol": -3.4, "LDA": -3.2, "HSE06": -2.6}, "d15_pm_per_V": {"r²SCAN+rVV10": -4.1, "r²SCAN": -6.4, "PBEsol": -4.2, "LDA": -2.5, "HSE06": -8.1}, "d24_pm_per_V": {"r²SCAN+rVV10": 5.6, "r²SCAN": 5.0, "PBEsol": 6.4, "LDA": 6.7, "HSE06": 3.2}, "d33f_pm_per_V": {"r²SCAN+rVV10": -4.07, "r²SCAN": -4.69, "PBEsol": -4.36, "LDA": -4.02, "HSE06": -5.82}, "C11_C22_C33_GPa": {"r²SCAN+rVV10": [337, 358, 350], "r²SCAN": [287, 349, 338], "PBEsol": [322, 341, 331], "LDA": [371, 366, 352], "HSE06": [254, 351, 327]}, "C23_C13_C12_GPa": {"r²SCAN+rVV10": [122, 102, 133], "r²SCAN": [112, 80, 109], "PBEsol": [115, 98, 128], "LDA": [131, 121, 154], "HSE06": [103, 58, 95]}, "C44_C55_C66_GPa": {"r²SCAN+rVV10": [91, 84, 114], "r²SCAN": [89, 74, 107], "PBEsol": [85, 78, 107], "LDA": [90, 89, 118], "HSE06": [90, 68, 106]}, "Hill_bulk_and_shear_moduli_GPa": {"r²SCAN+rVV10": [195, 103], "r²SCAN": [173, 97], "PBEsol": [186, 96], "LDA": [211, 104], "HSE06": [157, 95]}, "gap_eV": {"r²SCAN+rVV10": 3.42, "r²SCAN": 3.49, "PBEsol": 3.0, "LDA": 2.9, "HSE06": 4.63}, "lattice_constants_A": {"r²SCAN+rVV10": [5.269, 5.061, 5.069], "r²SCAN": [5.291, 5.076, 5.087], "PBEsol": [5.265, 5.062, 5.068], "LDA": [5.215, 5.02, 5.021], "HSE06": [5.292, 5.077, 5.091]}, "what_explains_them_in_r²SCAN+rVV10": {"volume_per_cation_site_A3": 33.8, "density_g_per_cm3": 10.231, "by_element": {"Ta": {"coordination": 6.5, "bond_A": 2.042, "bader_charge_e": 3.03, "mean_born_charge_e": 6.18, "shift_against_O_pm_per_MV_per_cm": 0.77, "shift_against_O_pm_per_percent_of_strain": -1.03}, "Hf": {"coordination": 6.6, "bond_A": 2.132, "bader_charge_e": 2.73, "mean_born_charge_e": 5.25, "shift_against_O_pm_per_MV_per_cm": 0.77, "shift_against_O_pm_per_percent_of_strain": -0.94}, "Ba": {"coordination": 6.8, "bond_A": 2.504, "bader_charge_e": 1.53, "mean_born_charge_e": 2.87, "shift_against_O_pm_per_MV_per_cm": 0.8, "shift_against_O_pm_per_percent_of_strain": -2.41}, "O": {"coordination": 3.2, "bond_A": 2.119, "bader_charge_e": -1.34, "mean_born_charge_e": -2.61}}, "largest_shear_stress_that_the_held_shape_leaves_GPa": 0.8, "anions'_mean_polar_shift_A": 0.298, "effective_polar_frequency_per_cm": 289, "ions'_part_of_the_permittivity_33": {"linear": 19.1, "between fields of ±1 MV/cm": 19.1}, "with_the_ions_clamped": {"e33_C_per_m2": 0.6, "C33_GPa": 432}, "ions'_part_of_e33_C_per_m2": {"linear": -2.02, "between strains of ±0.5%": -2.02}}}, "tetragonal (P4₂/nmc)": {"mean_static_permittivity": {"r²SCAN+rVV10": 31.2, "r²SCAN": 32.8, "PBEsol": 33.6, "LDA": 35.9, "HSE06": 31.8}, "static_permittivity's_principal_values": {"r²SCAN+rVV10": [25.1, 32.9, 35.5], "r²SCAN": [25.7, 34.6, 38.2], "PBEsol": [26.5, 36.0, 38.4], "LDA": [23.6, 34.0, 50.2], "HSE06": [24.5, 34.1, 36.8]}, "mean_optical_permittivity": {"r²SCAN+rVV10": 4.81, "r²SCAN": 4.78, "PBEsol": 5.23, "LDA": 5.29, "HSE06": 4.47}, "Hill_bulk_and_shear_moduli_GPa": {"r²SCAN+rVV10": [205, 71]}, "gap_eV": {"r²SCAN+rVV10": 3.8, "r²SCAN": 3.84, "PBEsol": 3.37, "LDA": 3.25, "HSE06": 5.02}, "lattice_constants_A": {"r²SCAN+rVV10": [5.204, 5.106, 5.144], "r²SCAN": [5.227, 5.121, 5.154], "PBEsol": [5.199, 5.106, 5.139], "LDA": [5.143, 5.056, 5.094], "HSE06": [5.227, 5.119, 5.15]}, "share_of_Hf_and_Zr_with_eight_bonds_of_those_that_vacancies_allow": {"r²SCAN+rVV10": 0.27, "r²SCAN": 0.23, "PBEsol": 0.23, "LDA": 0.35, "HSE06": 0.23}, "what_explains_them_in_r²SCAN+rVV10": {"volume_per_cation_site_A3": 34.17, "density_g_per_cm3": 10.119, "by_element": {"Ta": {"coordination": 5.9, "bond_A": 2.008, "bader_charge_e": 3.02, "mean_born_charge_e": 6.2, "shift_against_O_pm_per_MV_per_cm": 0.95}, "Hf": {"coordination": 6.4, "bond_A": 2.127, "bader_charge_e": 2.73, "mean_born_charge_e": 5.26, "shift_against_O_pm_per_MV_per_cm": 1.36}, "Ba": {"coordination": 7.9, "bond_A": 2.569, "bader_charge_e": 1.55, "mean_born_charge_e": 2.88, "shift_against_O_pm_per_MV_per_cm": 1.85}, "O": {"coordination": 3.1, "bond_A": 2.112, "bader_charge_e": -1.35, "mean_born_charge_e": -2.61}}, "largest_shear_stress_that_the_held_shape_leaves_GPa": 0.4, "anions'_mean_tetragonal_shift_along_a_b_c_A": [0.29, 0.1, 0.03], "effective_polar_frequency_per_cm": 244, "ions'_part_of_the_permittivity_33": {"linear": 30.6, "between fields of ±1 MV/cm": 30.9}}}, "monoclinic (P2₁/c)": {"mean_static_permittivity": {"r²SCAN+rVV10": 20.5, "r²SCAN": 21.0, "PBEsol": 20.8, "LDA": 20.1, "HSE06": 20.3}, "static_permittivity's_principal_values": {"r²SCAN+rVV10": [16.0, 21.2, 24.4], "r²SCAN": [16.3, 21.8, 25.0], "PBEsol": [16.7, 22.3, 23.5], "LDA": [15.8, 21.5, 22.9], "HSE06": [16.0, 20.9, 24.0]}, "mean_optical_permittivity": {"r²SCAN+rVV10": 4.62, "r²SCAN": 4.59, "PBEsol": 5.08, "LDA": 5.13, "HSE06": 4.3}, "Hill_bulk_and_shear_moduli_GPa": {"r²SCAN+rVV10": [194, 75]}, "gap_eV": {"r²SCAN+rVV10": 3.8, "r²SCAN": 3.83, "PBEsol": 3.15, "LDA": 3.16, "HSE06": 5.01}, "lattice_constants_A": {"r²SCAN+rVV10": [5.401, 5.182, 5.134], "r²SCAN": [5.421, 5.196, 5.147], "PBEsol": [5.301, 5.154, 5.192], "LDA": [5.231, 5.1, 5.162], "HSE06": [5.417, 5.2, 5.149]}, "what_explains_them_in_r²SCAN+rVV10": {"angles_deg": [90.0, 90.0, 98.3], "volume_per_cation_site_A3": 35.55, "density_g_per_cm3": 9.727, "by_element": {"Ta": {"coordination": 6.0, "bond_A": 2.012, "bader_charge_e": 3.02, "mean_born_charge_e": 6.19, "shift_against_O_pm_per_MV_per_cm": 0.6}, "Hf": {"coordination": 6.3, "bond_A": 2.116, "bader_charge_e": 2.72, "mean_born_charge_e": 5.2, "shift_against_O_pm_per_MV_per_cm": 0.71}, "Ba": {"coordination": 7.1, "bond_A": 2.518, "bader_charge_e": 1.55, "mean_born_charge_e": 2.88, "shift_against_O_pm_per_MV_per_cm": 0.89}, "O": {"coordination": 3.1, "bond_A": 2.106, "bader_charge_e": -1.34, "mean_born_charge_e": -2.59}}, "largest_shear_stress_that_the_held_shape_leaves_GPa": 1.9, "effective_polar_frequency_per_cm": 311, "ions'_part_of_the_permittivity_33": {"linear": 17.1, "between fields of ±1 MV/cm": 17.1}}}}, "changes": {"from": "HfO2, stress-free", "the polar phase's mean static permittivity": {"r²SCAN+rVV10": 2.9, "r²SCAN": 3.6, "PBEsol": 3.0, "LDA": 2.3, "HSE06": 4.0, "methods_agree_on_the_sign": "yes"}, "the polar phase's e33, in C/m²": {"r²SCAN+rVV10": -0.01, "r²SCAN": -0.3, "PBEsol": -0.09, "LDA": 0.06, "HSE06": -0.56, "methods_agree_on_the_sign": "no"}, "the polar phase's d33 with its plane clamped, in pm/V": {"r²SCAN+rVV10": -0.65, "r²SCAN": -1.59, "PBEsol": -0.94, "LDA": -0.38, "HSE06": -2.71, "methods_agree_on_the_sign": "yes"}, "the tetragonal phase's mean static permittivity": {"r²SCAN+rVV10": -48.4, "r²SCAN": -89.3, "PBEsol": -51.8, "LDA": -20.3, "HSE06": -49.5, "methods_agree_on_the_sign": "yes"}, "the monoclinic phase's mean static permittivity": {"r²SCAN+rVV10": 3.2, "r²SCAN": 3.4, "PBEsol": 2.6, "LDA": 2.6, "HSE06": 3.3, "methods_agree_on_the_sign": "yes"}}, "r²SCAN+rVV10_structure_of_the_polar_phase": {"cell_A": [[10.539, 0.0, 0.0], [0.0, 10.122, 0.0], [0.0, 0.0, 10.138]], "fractional_positions": {"Ta": "0.9875 0.9908 0.9979; 0.4807 0.4878 0.4966; 0.5240 0.2561 0.2490; 0.2689 0.4813 0.7585", "Hf": "0.9835 0.9943 0.5012; 0.0154 0.7616 0.7474; 0.0216 0.7580 0.2503; 0.9880 0.4938 0.0016; 0.9838 0.4939 0.4974; 0.0139 0.2615 0.7520; 0.0130 0.2614 0.2526; 0.7627 0.9813 0.7512; 0.7677 0.9917 0.2475; 0.7388 0.7675 0.9967; 0.7344 0.7633 0.4912; 0.7713 0.4951 0.2446; 0.7405 0.2545 0.9919; 0.7373 0.2573 0.5020; 0.4822 0.9932 0.0019; 0.4870 0.9904 0.5003; 0.5194 0.7575 0.2462; 0.4841 0.4806 0.0060; 0.5143 0.2515 0.7442; 0.2627 0.9997 0.7463; 0.2671 0.9931 0.2512; 0.2366 0.7593 0.0039; 0.2346 0.7629 0.5015; 0.2665 0.4922 0.2501; 0.2307 0.2523 0.0041; 0.2319 0.2600 0.5006", "Ba": "0.7494 0.5070 0.7564; 0.5002 0.7494 0.7577", "O": "0.8806 0.8707 0.8856; 0.8850 0.8558 0.6245; 0.8689 0.8568 0.3711; 0.8946 0.8643 0.1243; 0.9648 0.5981 0.8322; 0.8268 0.5983 0.5319; 0.9446 0.5851 0.3037; 0.8188 0.5902 0.0600; 0.8869 0.3421 0.8870; 0.8920 0.3502 0.6155; 0.8645 0.3572 0.3722; 0.8855 0.3559 0.1273; 0.9399 0.0876 0.8268; 0.8210 0.0909 0.5676; 0.9329 0.0926 0.3204; 0.8200 0.0846 0.0658; 0.6295 0.9336 0.8931; 0.6363 0.9032 0.6114; 0.6161 0.8971 0.3689; 0.6337 0.8916 0.1292; 0.7253 0.7301 0.8086; 0.5744 0.6424 0.5305; 0.6905 0.6679 0.2983; 0.5669 0.6577 0.0494; 0.5978 0.3614 0.8916; 0.6102 0.3887 0.6026; 0.6092 0.3933 0.3652; 0.6392 0.3898 0.1265; 0.6949 0.1671 0.8032; 0.5705 0.1565 0.5650; 0.6846 0.1641 0.3165; 0.5695 0.1581 0.0855; 0.3452 0.8829 0.8889; 0.3659 0.8723 0.6108; 0.3710 0.8585 0.3690; 0.3843 0.8513 0.1247; 0.4377 0.5355 0.8163; 0.3274 0.5890 0.5721; 0.4372 0.5838 0.3176; 0.3182 0.5845 0.0701; 0.3523 0.3379 0.8765; 0.3775 0.3605 0.6264; 0.3702 0.3566 0.3781; 0.3909 0.3477 0.1342; 0.4350 0.0911 0.8204; 0.3241 0.1046 0.5739; 0.4378 0.1024 0.3175; 0.3171 0.0932 0.0782; 0.1107 0.8885 0.8806; 0.1294 0.8986 0.6273; 0.1199 0.8946 0.3764; 0.1347 0.9017 0.1238; 0.2121 0.6557 0.8142; 0.0740 0.6604 0.5702; 0.1905 0.6617 0.3199; 0.0746 0.6619 0.0745; 0.1263 0.4016 0.8739; 0.1402 0.3975 0.6299; 0.1178 0.3950 0.3753; 0.1365 0.3889 0.1263; 0.1771 0.1581 0.8269; 0.0715 0.1588 0.5719; 0.1838 0.1601 0.3202; 0.0603 0.1538 0.0690"}}, "notes_on_the_results": {"doubts": ["In every method the tetragonal cell has distorted with the cell's own period, and only 23 to 35% of the Hf and Zr that could have eight bonds keep them. That can halve its permittivity.", "The tetragonal phase's atoms moved further after its cell was relaxed, which leaves a stress of 0.3 GPa in LDA."]}, "run_times": ["one phase's search with PET-MAD, and its r²SCAN+rVV10 relaxations in our DFT code, 6 runs (96 atoms): 154 to 2,717 s each on 8 vCPUs (AMD EPYC, Intel Xeon).", "r²SCAN+rVV10 relaxations and responses to fields and strains, for 3 phases, in our DFT code (96 atoms): 3,932 s on 16 vCPUs (AMD EPYC).", "the phases relaxed again in r²SCAN, in our DFT code, with steps from PET-MAD (96 atoms): 291 s on 8 vCPUs (AMD EPYC).", "r²SCAN relaxations and responses to fields and strains, for 3 phases, in our DFT code (96 atoms): 1,865 s on 16 vCPUs (AMD EPYC).", "the phases relaxed again in PBEsol, in our DFT code, with steps from PET-MAD (96 atoms): 310 s on 8 vCPUs (Intel Xeon).", "PBEsol relaxations and responses to fields and strains, for 3 phases, in our DFT code (96 atoms): 2,472 s on 16 vCPUs (Intel Xeon).", "the phases relaxed again in LDA, in our DFT code, with steps from PET-MAD (96 atoms): 331 s on 8 vCPUs (AMD EPYC).", "LDA relaxations and responses to fields and strains, for 3 phases, in our DFT code (96 atoms): 1,523 s on 16 vCPUs (AMD EPYC).", "HSE06 relaxations and responses to fields and strains, for 3 phases, in our DFT code (96 atoms): 583 s on one H100."]}